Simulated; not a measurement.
{"formula": "YbCoGeH", "space_group": "P4/nmm", "property": "band gap", "method": {"name": "HSE06, without phonons or spin–orbit coupling", "program": "dft", "known_error": "In our tests HSE06 closed several narrow gaps, of up to 0.3 eV, and an optical one of 0.75 eV. A zero can also be false where the real crystal has a lower symmetry."}, "notes": ["The remaining notes are on the crystal's structure and ground state.", "r²SCAN binds trivalent Yb too weakly, by about 0.6 eV for each Yb atom beyond its usual error, and divalent YbCl₂ by 0.4, in our tests against measurement. It also puts Yb's filled 4f levels too high, which narrows the gap of a compound of divalent Yb or closes it."], "caution": "Some of these results are doubtful; see the notes after them.", "values": {"band_gap_eV": 0.0}, "structure": {"origin_choice": 2, "cell": {"a": 3.85, "c": 7.466}, "sites": [["Yb", "2c", 0.25, 0.25, 0.3448], ["Co", "2a", 0.75, 0.25, 0], ["Ge", "2c", 0.25, 0.25, 0.8299], ["H", "2b", 0.75, 0.25, 0.5]], "relaxed_in": "r²SCAN", "starting_structure": "a guess, made by putting other elements into another crystal's structure, and relaxing or resizing it with learned potentials"}, "ground_state": {"method": "r²SCAN", "program": "dft", "energy_above_hull_meV_per_atom": 0, "band_gap_eV": 0.0, "band_gap_with_spin_orbit_eV": 0.0, "magnetic_order": "ferromagnetic", "kind_of_order_is_decided_in_this_method": false}, "notes_on_the_results": {"notes": ["Neither spin has a gap at the Fermi level in HSE06.", "The moments change markedly in HSE06: one on Yb is 0.03 μB, against 0.31 μB in r²SCAN.", "The remaining notes are on the crystal's structure and ground state.", "The magnetic order is undecided, since the lowest states are too close to rank with confidence. DFT often gives a metal weak moments that the real one lacks, so this one's may not be real.", "Spin–orbit coupling takes the ground state's density of states at the Fermi level from 1.07 to 1.64 per eV per atom. So large a change may come from a sharp peak, and is then unreliable.", "Spin–orbit coupling takes the ground state's largest spin moment from 0.30 to 0.18 μB."]}, "run_times": {"this_property": ["HSE06 single point with band energies (8 atoms, 128 k-points, bands at 6 k-points, spin-polarised): 5.1 min on 16 vCPUs (Intel Xeon).", "PBEsol+U single point (8 atoms, 32 k-points, spin-polarised): 10 s on 4 vCPUs (Intel Xeon).", "HSE06 single point (8 atoms, 128 k-points, spin-polarised): 1.8 min on 16 vCPUs (AMD EPYC).", "Together these used 1.8 vCPU-hours."]}}